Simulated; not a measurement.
{"formula": "PtCrPaO6", "space_group": "P-31c", "property": "electric field gradients and quadrupole couplings", "method": {"name": "r²SCAN", "program": "dft", "known_error": "In our tests on 74 crystals, none a known magnet or with a U, 83 quadrupole couplings lay typically 10% from the measured ones, but small ones can be far off, and in four salts with nearly degenerate d orbitals Fe's Mössbauer splittings were mostly 1.6 to 3 times too large."}, "notes": ["The gradients are for atoms at rest. Vzz is the tensor's principal value of largest size. A coupling is the size of eQVzz/h, for the isotope's tabulated quadrupole moment Q (Stone, IAEA, INDC(NDS)-0833, 2021).", "Spin–orbit coupling is left out, which can move the gradients at and beside Pt and Pa. In our tests it moved some heavy elements' by next to nothing, and Bi's in Bi₂Se₃ by over half.", "The gradients are those of the magnetic state, whose order, uneven filling of the orbitals or slight distortion can give a site a gradient or an asymmetry that the structure's symmetry forbids. Where it makes a site's atoms differ, the largest is given. An NQR line leaves out the hyperfine field of that order, which would split it.", "The remaining notes are on the crystal's structure and ground state.", "Few compounds of Pa have been made, so a missing competing phase is likelier than usual.", "r²SCAN can choose the wrong magnetic order, or give one to a crystal that really has none."], "caution": "The crystal's structure or ground state is in some doubt; see the notes after the results.", "structure": {"cell": {"a": 5.242, "c": 8.842}, "sites": [["Pt", "2c", "1/3", "2/3", 0.25], ["Cr", "2b", 0, 0, 0], ["Pa", "2d", "2/3", "1/3", 0.25], ["O", "12i", 0.0212, 0.3337, 0.122]], "relaxed_in": "r²SCAN", "starting_structure": "a calculated one from the Alexandria database"}, "values": {"sites": {"Pt": {"Vzz_1e21_V_per_m2": null}, "Cr": {"Vzz_1e21_V_per_m2": -0.009, "asymmetry": 0.0, "isotope": "53Cr", "quadrupole_coupling_size_MHz": 0.033, "highest_NQR_line_MHz": 0.017}, "Pa": {"Vzz_1e21_V_per_m2": null}, "O": {"Vzz_1e21_V_per_m2": 13.1, "asymmetry": 0.51, "Vzz_axis": "towards a neighbouring Pt", "isotope": "17O", "quadrupole_coupling_size_MHz": 8.09, "highest_NQR_line_MHz": 2.32}}}, "ground_state": {"method": "r²SCAN", "program": "dft", "energy_above_hull_meV_per_atom": 149, "magnetic_order": "antiferromagnetic"}, "notes_on_the_results": {"notes": ["In 10²¹ V/m², Vzz comes out as −6.04 (asymmetry 0.00) at Pt. That isn't given as a value, since it's what is left of large parts that cancel, on which our codes have disagreed.", "In 10²¹ V/m², Vzz comes out as +34.0 (asymmetry 0.00) at Pa. That isn't given as a value, since the f shell may be partly filled, and this calculation can't be relied on for which of its orbitals are filled.", "By Löwdin's projections, O's p orbital along the axis of Vzz holds 1.44 electrons, and the two across it 1.70 each on average. These counts move charge from anions to cations, so they compare only between sites with like neighbours, and to about 0.03 electron. In our tests such counts followed large changes of a gradient, but not always those of about 10%.", "The remaining notes are on the crystal's structure and ground state.", "Without a U, the gap in r²SCAN of a compound with moments on an open d shell can be several times too narrow."]}, "run_times": {"this_property": ["r²SCAN single point with electric field gradients (18 atoms, 245 k-points, spin-polarised): 21 s on 16 vCPUs (Intel Xeon).", "r²SCAN single point (18 atoms, 245 k-points, spin-polarised): 24 s on 16 vCPUs (Intel Xeon).", "Together these used 12 vCPU-minutes."]}}